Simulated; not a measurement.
{"formula": "LiSr3As2H", "space_group": "Pnma", "property": "electric field gradients and quadrupole couplings", "method": {"name": "r²SCAN", "program": "dft", "known_error": "In our tests on 74 crystals, 83 quadrupole couplings of various elements lay typically 10% from the measured ones, and within 25% four times in five, though small ones can be far off."}, "notes": ["The gradients are for atoms at rest. Vzz is the tensor's principal value of largest size. A coupling is the size of eQVzz/h, for the isotope's tabulated quadrupole moment Q (Stone, IAEA, INDC(NDS)-0833, 2021). A site's number counts its element's sites in the structure's order.", "Our tests had no ²H.", "The remaining notes are on the crystal's structure and ground state.", "The gap in r²SCAN is typically 20 to 30% too narrow, by our tests."], "caution": "Some of these results are doubtful; see the notes after them.", "structure": {"cell": {"a": 12.055, "b": 4.473, "c": 12.619}, "sites": [["Li", "4c", 0.1349, 0.25, 0.1431], ["Sr", "4c", 0.0624, 0.25, 0.3787], ["Sr", "4c", 0.2055, 0.25, 0.702], ["Sr", "4c", 0.3687, 0.25, 0.4399], ["As", "4c", 0.3127, 0.25, 0.0153], ["As", "4c", 0.4751, 0.25, 0.6759], ["H", "4c", 0.2385, 0.25, 0.2763]], "relaxed_in": "r²SCAN", "starting_structure": "a calculated one from the Materials Project"}, "values": {"sites": {"Li": {"Vzz_1e21_V_per_m2": 0.174, "asymmetry": 0.12, "isotope": "7Li", "quadrupole_coupling_size_MHz": 0.168, "highest_NQR_line_MHz": 0.084}, "Sr1": {"Vzz_1e21_V_per_m2": -1.31, "asymmetry": 0.16, "isotope": "87Sr", "quadrupole_coupling_size_MHz": 9.69, "highest_NQR_line_MHz": 1.61}, "Sr2": {"Vzz_1e21_V_per_m2": 2.78, "asymmetry": 0.35, "isotope": "87Sr", "quadrupole_coupling_size_MHz": 20.5, "highest_NQR_line_MHz": 3.38}, "Sr3": {"Vzz_1e21_V_per_m2": 1.85, "asymmetry": 0.56, "isotope": "87Sr", "quadrupole_coupling_size_MHz": 13.6, "highest_NQR_line_MHz": 2.21}, "As1": {"Vzz_1e21_V_per_m2": -3.25, "asymmetry": 0.98, "isotope": "75As", "quadrupole_coupling_size_MHz": 24.4, "highest_NQR_line_MHz": 14.0}, "As2": {"Vzz_1e21_V_per_m2": -2.12, "asymmetry": 0.34, "Vzz_axis": "along a", "isotope": "75As", "quadrupole_coupling_size_MHz": 15.9, "highest_NQR_line_MHz": 8.13}, "H": {"Vzz_1e21_V_per_m2": -0.025, "asymmetry": 0.11, "isotope": "2H", "quadrupole_coupling_size_MHz": 0.0017, "highest_NQR_line_MHz": 0.0013}}}, "ground_state": {"method": "r²SCAN", "program": "dft", "energy_above_hull_meV_per_atom": 0, "magnetic_order": "none"}, "notes_on_the_results": {"notes": ["By Löwdin's projections, As1's p orbital along the axis of Vzz holds 1.39 electrons, and the two across it 1.38 each on average; As2's p orbital along the axis of Vzz holds 1.42 electrons, and the two across it 1.42 each on average. These counts move charge from anions to cations, so they compare only between sites with like neighbours, and to about 0.03 electron. In our tests an imbalance of under 0.2 electron followed the gradient poorly.", "Where the asymmetry is near 1, Vzz's sign and axis say little."]}, "run_times": {"this_property": ["r²SCAN single point with electric field gradients (28 atoms, 81 k-points): 16 s on 16 vCPUs (AMD EPYC).", "r²SCAN single point (28 atoms, 81 k-points): 16 s on 16 vCPUs (AMD EPYC).", "Together these used 8.5 vCPU-minutes."]}}